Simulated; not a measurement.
{"formula": "Ca2BiVO6", "space_group": "Cmc2_1", "property": "dielectric response", "method": {"name": "r²SCAN perturbation theory, at 0 K", "program": "dft", "known_error": "In our tests of r²SCAN on salts of Pb or Bi, without spin–orbit coupling, the static permittivity was typically 17% from the measured one and up to 68% (12 crystals), and no electronic permittivity under 10 was compared with a measurement."}, "notes": ["r²SCAN can greatly overstate the polar distortion of a salt of Pb or Bi, and the frequencies and the static permittivity may then be well off.", "The indices and the reflectance, at normal incidence, hold well below the gap and above the vibrations, and the polarisability is by Clausius and Mossotti's relation. A single permittivity is a mean over directions, and the single index and the reflectance follow from the mean electronic permittivity. The principal indices are listed lowest first, and the birefringence is their spread.", "Tensors have x along a and y in the plane of a and b, and a Born tensor is that of the atom at its site's listed position, with a row for each direction of the field. An element's sites are numbered in the structure's order.", "The listed frequencies are harmonic, at Γ and transverse, with each degenerate set given once. Stability away from Γ wasn't calculated.", "The static permittivity is for a cell that keeps its shape, so it leaves out any part from a piezoelectric strain."], "caution": "Some of these results are doubtful; see the notes after them.", "structure": {"cell": {"a": 8.877, "b": 11.937, "c": 5.545}, "sites": [["Ca", "8b", 0.1965, 0.1064, 0], ["Bi", "4a", 0, 0.4099, 0.0139], ["V", "4a", 0, 0.1836, 0.4523], ["O", "4a", 0, 0.0534, 0.3216], ["O", "4a", 0, 0.1825, 0.7621], ["O", "8b", 0.1525, 0.496, 0.7532], ["O", "8b", 0.1559, 0.2475, 0.3343]], "relaxed_in": "r²SCAN", "starting_structure": "a calculated one from the Materials Project"}, "values": {"static_permittivity": 12.3, "electronic_permittivity": 3.85, "ionic_permittivity": 8.43, "refractive_index": 1.96, "principal_refractive_indices": [1.898, 1.922, 2.063], "birefringence": 0.165, "reflectance_below_the_gap": 0.106, "electronic_polarisability_Å3_per_formula_unit": 17.1, "static_permittivity_tensor": [[9.92, 0, 0], [0, 11.2, 0], [0, 0, 15.7]], "electronic_permittivity_tensor": [[3.6, 0, 0], [0, 3.69, 0], [0, 0, 4.26]], "born_charges_e": [{"site": "Ca", "mean": 2.59, "tensor": [[2.81, -0.39, -0.28], [-0.21, 2.43, 0.05], [0.09, -0.12, 2.52]]}, {"site": "Bi", "mean": 3.56, "tensor": [[2.67, 0, 0], [0, 3.08, -0.29], [0, -0.08, 4.94]]}, {"site": "V", "mean": 3.4, "tensor": [[3.23, 0, 0], [0, 3.13, 0.14], [0, 0.08, 3.85]]}, {"site": "O1", "mean": -1.85, "tensor": [[-1.31, 0, 0], [0, -2.78, -0.73], [0, -0.67, -1.46]]}, {"site": "O2", "mean": -2.14, "tensor": [[-1.28, 0, 0], [0, -1.38, 0], [0, 0.07, -3.76]]}, {"site": "O3", "mean": -2.26, "tensor": [[-2.1, 0.1, 0.03], [0.06, -1.75, 0.34], [0.03, 1.04, -2.92]]}, {"site": "O4", "mean": -1.82, "tensor": [[-2.37, -0.6, 0.51], [-0.73, -1.7, 0.35], [0.58, 0.29, -1.38]]}], "infrared_active_frequencies_cm-1": [84, 101, 106, 125, 131, 135, 142, 150, 150, 156, 178, 181, 187, 219, 231, 236, 250, 262, 268, 271, 286, 291, 312, 321, 329, 349, 360, 366, 376, 400, 405, 418, 449, 472, 474, 524, 565, 793, 794, 800, 818, 833, 849, 859], "permittivity_that_each_adds": [0.84, 0.12, 0.3, 0.73, 0.0, 0.04, 0.04, 0.13, 0.25, 0.25, 0.4, 0.64, 0.12, 0.3, 0.04, 0.25, 0.01, 0.06, 0.38, 0.78, 0.0, 0.0, 0.25, 0.04, 0.91, 0.04, 0.19, 0.37, 0.0, 0.09, 0.0, 0.11, 0.0, 0.06, 0.06, 0.0, 0.04, 0.16, 0.23, 0.16, 0.0, 0.0, 0.0, 0.0], "other_optical_frequencies_cm-1": [71, 123, 140, 152, 183, 219, 236, 313, 354, 363, 398, 492, 848], "highest_polar_longitudinal_frequency_cm-1": 876}, "measured": ["The measured static permittivity is 11.9, by microwave resonance, on a polycrystal (Li et al., Journal of Materials Science: Materials in Electronics, 2015).", "A static permittivity can change greatly with temperature where a phonon is soft."], "ground_state": {"method": "r²SCAN", "program": "dft", "energy_above_hull_meV_per_atom": 0, "magnetic_order": "none"}, "notes_on_the_results": {"notes": ["The k-mesh may be coarse for the vibrations. It wasn't refined further, since a small error in their forces would change the static permittivity by under 4%.", "Of the 8.43 that the ions add to the mean permittivity, 0.91 comes from the vibration at 329 cm⁻¹ (kinetic energy 74% O and 21% Ca), 0.84 from that at 84 cm⁻¹ (43% Bi, 30% O, 17% V and 10% Ca) and 0.78 from that at 271 cm⁻¹ (88% O). The polar vibrations' mean frequency, weighted by what each adds and taken over inverse squares, is 162 cm⁻¹.", "The lowest optical vibration's kinetic energy is 75% Bi and 15% Ca, and the highest one's 90% O.", "The remaining notes are on the crystal's structure and ground state.", "Without spin–orbit coupling, a wide gap in r²SCAN of an oxide of Bi is typically within about 10% of the measured edge of absorption."]}, "run_times": {"this_property": ["r²SCAN DFPT Γ-point phonons, permittivity and Born charges with their ground state (20 atoms, 36 k-points, further k-points of its own for the field's response): 6 s on one H100 GPU."]}}